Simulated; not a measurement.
{"formula": "Sr5Te4S", "space_group": "I4/mmm", "property": "spin–orbit splittings at the band edges", "method": {"name": "r²SCAN with spin–orbit coupling", "program": "dft", "known_error": "In our tests on 11 semiconductors with no atom heavier than tellurium, r²SCAN's split-off energies were typically 5% under the measured ones (in Carrier and Wei, arXiv:cond-mat/0403409), while its gaps are usually too narrow, and its spin splittings have had only one test against measurement (Sakano et al., arXiv:1205.3005)."}, "notes": ["The bands, and so the gap, were made self-consistent with spin–orbit coupling, with no atom moved.", "The crystal has an inversion, which with time reversal keeps every level twofold, so no band's spins are split.", "Coordinates of k are in the reciprocal axes of the conventional cell.", "The remaining notes are on the crystal's structure and ground state.", "The gap in r²SCAN+rVV10 is typically 20 to 30% too narrow, by our tests.", "With spin–orbit coupling a gap in r²SCAN+rVV10 is usually too narrow, so it needn't be nearer the real one than the gap without."], "caution": "Some of these results are doubtful; see the notes after them.", "values": {"r²SCAN_gap_without_the_coupling_eV": 2.09, "r²SCAN_gap_with_the_coupling_eV": 1.83, "valence_top_at": "Γ", "conduction_bottom_at": "zone-boundary point k = (0, 0, 1)", "valence_spin_splitting_meV": 0, "valence_spin_splitting_coefficient_α_eV_Å": 0, "conduction_spin_splitting_meV": 0, "conduction_spin_splitting_coefficient_α_eV_Å": 0}, "structure": {"cell": {"a": 4.643, "c": 32.65}, "sites": [["Sr", "2a", 0, 0, 0], ["Sr", "4e", 0, 0, 0.2001], ["Sr", "4e", 0, 0, 0.407], ["Te", "4e", 0, 0, 0.0985], ["Te", "4e", 0, 0, 0.3025], ["S", "2b", 0, 0, 0.5]], "relaxed_in": "r²SCAN+rVV10", "starting_structure": "a calculated one from the Alexandria database"}, "ground_state": {"method": "r²SCAN+rVV10", "program": "dft", "energy_above_hull_meV_per_atom": 44, "magnetic_order": "none"}, "notes_on_the_results": {"notes": ["Without the coupling, the valence edge at Γ has three levels within 124 meV. With it, the second pair of levels there lies 107 meV lower than the first, and the third 338 meV lower. The closest fit to one threefold level has a split-off energy of 265 meV. That doesn't count as a value, since without the coupling another level lies only 199 meV beyond them, and may be among those pairs.", "Without the coupling, the conduction edge isn't a threefold level that lies clear of the other bands, so it gets no split-off energy."]}, "run_times": {"this_property": ["r²SCAN single point, 2 runs (10 atoms): 11 s (25 k-points) and 12 s (128 k-points) on 4 vCPUs (AMD EPYC).", "r²SCAN single point with band energies, 2 runs (10 atoms, 25 k-points): 10 s (bands at 17 k-points) and 18 s (bands at 49 k-points) on 4 vCPUs (AMD EPYC).", "r²SCAN+SOC single point with band energies (10 atoms, 25 k-points, with a search for the band edges over many further k-points): 14 s on 16 vCPUs (AMD EPYC).", "Together these used 7.1 vCPU-minutes."]}}